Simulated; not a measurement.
{"formula": "V2CuSb3", "space_group": "P-4m2", "property": "magnetic ground state among collinear orders", "method": {"name": "r²SCAN", "program": "dft", "known_error": "On metals of V to Ni other than oxides and halides in our tests, it told rightly whether a magnet has a net moment or is an antiferromagnet in 82 of 96, made strong magnets' net moments 14% too large on average, and gave moments to 13 of 22 that have no magnetic order. Its competing phases and elements may have used any of our builds. Put on one zero, their energies agreed within 0.13 meV per atom in nine of ten, but about one magnetic run in fifty ended in another state."}, "notes": ["The moments are spins alone, and a site's is that within a sphere whose radius is about 0.4 of its atom's shortest bond.", "A label such as Sb1 counts that element's sites, in the structure's order.", "The values with spin–orbit coupling rest on a further run, with no atom moved and the spins started along c. All the others leave it out.", "Moments that are too large can reverse the polarisation's sign, as they do in iron.", "In our tests r²SCAN made most magnetic metals' net moments too large, a few by over half. A weak moment can be several times too large, and even a large one may not be real."], "caution": "Some of these results are doubtful; see the notes after them.", "values": {"magnetic_order": "ferromagnetic", "kind_of_order_is_decided_in_this_method": false, "net_moment_μB_per_formula_unit": 2.11, "magnetisation_T": 0.22, "site_moments_μB": {"V": 1.15, "Sb1": -0.09, "Sb2": -0.1}, "spin_polarisation_at_fermi_level_percent": -56, "with_spin_orbit": {"sizes_of_spin_moments_μB": {"V": 1.16}, "net_spin_moment_μB_per_formula_unit": 2.16}, "without_it_on_the_same_k_points": {"sizes_of_spin_moments_μB": {"V": 1.16}, "net_spin_moment_μB_per_formula_unit": 2.15}, "list_of_orders": [{"order": "parallel spins", "energy_meV_per_magnetic_atom": 0}, {"order": "spins opposed in none of the V–V pairs at 3.70 Å, all at 4.65 Å and none at 4.97 Å", "energy_meV_per_magnetic_atom": 4.8}, {"order": "spins opposed in all of the V–V pairs at 3.70 Å, half at 4.65 Å and half at 4.97 Å", "energy_meV_per_magnetic_atom": 5.7}, {"order": "spins opposed in half of the V–V pairs at 3.70 Å, 1/4 at 4.65 Å and 1/4 at 4.97 Å", "energy_meV_per_magnetic_atom": 16.6}]}, "structure": {"cell": {"a": 3.705, "c": 8.063}, "sites": [["V", "2g", 0, 0.5, 0.2619], ["Cu", "1a", 0, 0, 0], ["Sb", "1b", 0.5, 0.5, 0], ["Sb", "2g", 0, 0.5, 0.6201]], "relaxed_in": "r²SCAN", "starting_structure": "a calculated one from the Alexandria database"}, "ground_state": {"method": "r²SCAN", "program": "dft", "energy_above_hull_meV_per_atom": 123}, "notes_on_the_results": {"notes": ["By their coarse meshes of k-points, the list's energies can be several meV off.", "The polarisation is averaged over about 0.1 eV, and is negative since it favours the minority spin.", "The magnetic order is undecided, since the lowest states are too close to rank with confidence. One of them has opposed spins and no net moment, and the values are for another.", "This is the lowest state found from nine collinear starts. The list's distances and energies, per V, are from rougher runs with fewer k-points, on the structure relaxed from parallel spins. With the two compared states relaxed and with the full k-points, the best other state lies 0.3 meV per V higher. The list leaves out further states, from +26 up."]}}